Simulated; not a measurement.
{"formula": "C10H8CoN6O4S2", "space_group": "P-1", "property": "surface energy and band edges", "of": {"face": "(0 1 1)", "termination": "half a plane of S, with half a plane of CN at 0.39 Å, half a plane of Co at 0.52 Å, half a plane of CN at 0.65 Å, half a plane of S at 1.04 Å and HO at 1.42 Å beneath it as cut"}, "method": {"name": "r²SCAN+rVV10 on a slab, with HSE06 for the band edges that are marked so", "program": "dft", "known_error": "Magnets with a gap are untested, and on ten faces of other crystals ionisation energies were on average 0.8 eV too low in r²SCAN and 0.4 eV off in HSE06, and up to 1.7 and 1.1 too low."}, "notes": ["The slab was started in the crystal's magnetic order, and no other was tried at the face.", "Layers, chains or molecules can stay where the learned potential left them, with forces under the limit, so the outer atoms' moves are unsure.", "The moments are sizes, for each element's outermost atoms, however deep those lie. Each is within a sphere whose radius is about 0.4 of its atom's shortest bond, so a change in that bond at the face changes the value by that alone.", "The cut isn't flat, but goes round some atoms.", "The cut breaks 3.0 Co–O (2.10 to 2.11 Å) bonds per nm², for the two new faces together.", "The slab's atoms weren't shaken in DFT, so any distortion that orders the orbitals at the face may have been missed. In our tests with a U on six faces whose ions have a choice of orbitals, shaking lowered two surface energies, by 12 and 23%.", "The slab is bare and stoichiometric. A learned potential (PET-OMat) chose its cut and starting positions, from which r²SCAN+rVV10 relaxed it, with its middle held. A reconstruction may have been missed.", "The remaining notes are on the crystal's structure and ground state.", "Without a U, the gap in r²SCAN+rVV10 of a compound with moments on an open d shell can be several times too narrow.", "r²SCAN+rVV10 can choose the wrong magnetic order, or give one to a crystal that really has none."], "caution": "Some of these results are doubtful; see the notes after them.", "values": {"surface_energy_J_per_m2": 0.27, "ionisation_energy_eV": 5.49, "electron_affinity_eV": 4.55, "ionisation_energy_hse06_eV": 6.15, "electron_affinity_hse06_eV": 4.24, "gap_at_face_eV": 0.94, "tensile_surface_stress_averaged_over_directions_N_per_m": 0.0, "outer_atoms_move_out_from_slab_middle_A": {"S": -0.42}, "moment_within_spheres_of_topmost_atoms_μB": {"Co": 2.33}, "their_moment_within_spheres_in_the_crystal_μB": {"Co": 2.48}}, "structure": {"cell": {"a": 6.831, "b": 6.985, "c": 7.998, "alpha": 83.85, "beta": 65.76, "gamma": 75.52}, "sites": [["Co", "1a", 0, 0, 0], ["C", "2i", 0.1689, 0.2953, 0.6756], ["C", "2i", 0.1898, 0.9072, 0.5187], ["C", "2i", 0.1962, 1.0053, 0.3597], ["C", "2i", 0.3402, 0.5448, 0.9332], ["C", "2i", 0.4261, 0.3526, 0.9655], ["O", "2i", 0.0121, 0.181, 0.1867], ["O", "2i", 0.3375, 0.8769, 0.9367], ["N", "2i", 0.0064, 0.0957, 0.3411], ["N", "2i", 0.0874, 0.2102, 0.8132], ["N", "2i", 0.4145, 0.6924, 0.9681], ["H", "2i", 0.2159, 0.5877, 0.8771], ["H", "2i", 0.3361, 0.8318, 0.5414], ["H", "2i", 0.3479, 0.0172, 0.2449], ["H", "2i", 0.3681, 0.2308, 0.9436], ["S", "2i", 0.2848, 0.4081, 0.4873]], "relaxed_in": "r²SCAN+rVV10", "starting_structure": "a measured one from the Crystallography Open Database", "slab": {"atoms": 310, "thickness_A": 24.9, "surface_cell": {"a": 11.25, "b": 12.98, "gamma": 68.2}}}, "ground_state": {"method": "r²SCAN+rVV10", "program": "dft", "energy_above_hull_meV_per_atom": 480, "magnetic_order": "antiferromagnetic"}, "notes_on_the_results": {"notes": ["Relaxing moves S atoms by up to 1.7 Å, so the values are of a face that has rearranged, and may no longer end as it was cut."]}, "run_times": {"this_property": ["The learned potential PET-OMat, first guess at the structure, which DFT may not use (62 atoms): 22 s on 4 vCPUs (Intel Xeon).", "The learned potential PET-OMat, screening and relaxations of candidate slabs, 6 runs: from 8 s (at most 96 atoms) to 29 min (at most 200 atoms, 9 faces) on 16 vCPUs (AMD EPYC), summing to 62 min.", "r²SCAN+rVV10 relaxation in a fixed cell, 6 runs (spin-polarised, cell with vacuum): from 12 min (248 atoms, 8 k-points, 7 steps) to 25 min (186 atoms, 8 k-points, 10 steps) on 16 vCPUs (Intel Xeon), summing to 1.7 h.", "r²SCAN+rVV10 single point, 14 runs (spin-polarised): from 71 s (62 atoms, 60 k-points) to 60 min (310 atoms, 9 k-points, cell with vacuum) on 16 vCPUs (Intel Xeon), summing to 3.1 h.", "r²SCAN+rVV10 single point with band energies, 5 runs (spin-polarised): from 21 s (62 atoms, 12 k-points, bands at 1 k-point) to 43 min (310 atoms, 9 k-points, bands at 14 k-points, cell with vacuum) on 16 vCPUs (Intel Xeon), summing to 92 min.", "HSE06 single point with band energies (62 atoms, 12 k-points, bands at 7 k-points, spin-polarised): 2.0 min on 32 vCPUs (AMD EPYC).", "HSE06 single point, 2 runs (186 atoms, spin-polarised, cell with vacuum): 8.9 min (3 k-points) and 22 min (4 k-points) on 32 vCPUs (Intel Xeon).", "HSE06 single point (186 atoms, 2 k-points, spin-polarised, cell with vacuum): 20 min on 16 vCPUs (Intel Xeon).", "Together these used 141 vCPU-hours.", "These runs were for 3 cuts of its faces together."]}}